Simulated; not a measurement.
{"formula": "La4N2BrCl", "space_group": "P-6m2", "property": "orbital make-up of the electronic states", "method": {"name": "r²SCAN, with Löwdin's projections of the states", "program": "our DFT code", "known_error": "In our tests on 61 crystals, our DFT code and VASP agreed within 0.05 eV on a centre and 1 point on a share nine times in ten, but another choice of orbitals often changes a share by 10 to 60% of itself, and typically moves a centre by 0.1 eV, or by 0.3 for an early metal's d and 0.7 for a metal's p."}, "notes": ["Our DFT code projects the states on free atoms' orbitals, made orthogonal by Löwdin's method, and our own script averages over energy, so counts and shares are approximate.", "A shell's centre is the mean energy of the middle 80% of its filled states, over all its element's atoms, and its marks are the means around their 10% and 90% points. Its count includes its share of the bonds, so a formally empty shell has one too.", "What a shell has below the lowest energy that is counted, as in the 2s bands of N, O and F, is left out, so its count can be short.", "Energies are from the Fermi level, and states are counted down to −12 eV. A shell may have gaps between its marks, so its centre is a mean and needn't be a level. Weight in a distant band can pull a mark far out, and the centre too.", "Densities of states are of both spins, and are converged to about 5%, except beside narrow peaks and in dips. Those at the Fermi level are averaged over about 0.1 eV, so beside a steep edge they take in its tail.", "The rest of the states lies in shells that aren't named, such as most elements' outer s, or in no orbital, as between the atoms. Most metals' empty p shells aren't projected on, so their neighbours' counts and shares take in part of that weight.", "The d shell of La is wide enough to take in part of the neighbours' states, so its weight in the filled states and at the Fermi level can be too high.", "The f shell of La is empty in the free atom, so its count is mixed in from other states, and its weight in the filled states and at the Fermi level depends much on the projection.", "These states are calculated without spin–orbit coupling, which would split Br 4p."], "values": {"filled_shells": {"La 5d": {"electrons_per_atom": 1.8, "centre_eV": -2.49, "lower_mark_eV": -6.0, "upper_mark_eV": -0.5}, "La 4f": {"electrons_per_atom": 0.2, "centre_eV": -2.5, "lower_mark_eV": -5.3, "upper_mark_eV": -0.3}, "N 2p": {"electrons_per_atom": 3.9, "centre_eV": -3.46, "lower_mark_eV": -3.9, "upper_mark_eV": -3.0}, "Br 4p": {"electrons_per_atom": 5.3, "centre_eV": -6.22, "lower_mark_eV": -7.0, "upper_mark_eV": -5.1}, "Cl 3p": {"electrons_per_atom": 5.3, "centre_eV": -6.98, "lower_mark_eV": -7.5, "upper_mark_eV": -6.3}}, "states_at_the_fermi_level_per_eV_per_atom": 0.21, "mean_states_per_eV_per_atom_in_ranges_from_the_fermi_level": {"−1.5 to 0 eV": 0.32, "−0.3 to 0 eV": 0.2, "0 to 0.3 eV": 0.37, "0 to 1.5 eV": 0.81}, "shares_at_the_fermi_level_percent": {"La 5d": 76, "La 4f": 14, "N 2p": 3, "Cl 3p": 1, "the rest": 6}, "states_at_the_fermi_level_per_eV_per_atom_of_its_element": {"La 5d": 0.32, "La 4f": 0.058, "N 2p": 0.024, "Br 4p": 0.005, "Cl 3p": 0.01}}, "structure": {"cell": {"a": 3.775, "c": 14.726}, "sites": [["La", "2g", 0, 0, 0.3481], ["La", "2h", "1/3", "2/3", 0.1632], ["N", "2i", "2/3", "1/3", 0.2571], ["Br", "1a", 0, 0, 0], ["Cl", "1d", "1/3", "2/3", 0.5]], "relaxed_in": "r²SCAN", "starting_structure": "a calculated one from the Open Quantum Materials Database"}, "ground_state": {"method": "r²SCAN", "program": "our DFT code", "energy_above_hull_meV_per_atom": 0, "magnetic_order": "none"}, "notes_on_the_results": {"notes": ["Within 1.5 eV of the Fermi level the density of states, per eV and atom and averaged over about 0.1 eV, is highest (1.61) at the upper end of that range. Within 1.5 eV of the Fermi level it is lowest (0.15) at the lower end of that range."]}, "run_times": {"this_property": ["Our DFT code, r²SCAN single point with density of states (8 atoms, 363 k-points, 2,000-point k-mesh for the density of states): 21 s on 16 vCPUs (Intel Xeon)."]}}